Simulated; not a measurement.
{"what": "The least recoil energy that knocks Co off a surface, as in sputtering and in the ion step of plasma atomic layer etching", "surface": "bare Co(0001)", "kick": "It's given to the Co atom, 50° from the outward normal, towards one azimuth that was drawn at random from those with no atom straight ahead.", "series": "Other records change the material, its ending, the modifier, its coverage, the kicked atoms or the angle.", "method": "Born–Oppenheimer molecular dynamics in plane-wave PAW DFT, with r²SCAN in VASP, a cutoff of 400 eV and no dipole correction. It has a shifted 2×2 mesh, Gaussian smearing of 0.2 eV, whose free energy it follows, and the PAW file Co.", "search": "The kicked atoms are given one common velocity, and the rest start still, at 0 K. Velocity Verlet moves them on VASP's forces, with no thermostat and a time step that keeps each move under about 0.1 Å. As bonds stretch, the electrons are solved again from spin-polarised starts, and a lower state is taken. A trial near the threshold then goes back to about where that state became the lower. The energy that it still gains is added to the outward motion of the kicked atoms and their ligands. A trial ends once the leading atom has turned back, or has come clear, with whatever it carries, by 2.5 Å more than the covalent radii's sum and at least 4 Å, or by 0.8 Å less once it's over the whole slab and pulled by under 0.2 eV/Å. One that does neither in 1.6 ps or 700 steps, or that nears the slab's next image, counts as not leaving. One that is clear counts as leaving if it has energy to spare. That is its kinetic energy along the normal, less the binding that remains and the numerical drift of the total energy, of which a hot molecule, or one with atoms that weren't kicked, is charged only its rise's share. The binding comes from the slab and the fragment calculated apart, each neutral and as it stands. Kicks are tried until one that takes it off and one that doesn't lie within 6%. That assumes that a stronger kick never does less, which can fail where the atom runs into others or can take them with it. Where that seemed likely, a weaker kick was tried too.", "limits": "This is one site and one direction, and counts only the first flight. What leaves is taken to be neutral, and the electrons stay in their lowest state that was found. Their total spin is free to change, which a real flight may be too quick for, and would then cost more. There are no vibrations, which would spread the threshold, and no spin–orbit coupling, which would lower it for a heavy open-shell atom. It isn't the ion energy at which sputtering begins, since an ion passes on only part of its energy, and that has to be turned outwards.", "check_against_measurements": "Three thresholds in r²SCAN were checked against electron-beam damage. A threshold's largest part is the energy to free an atom, which was checked by 24 elements' cohesive energies, without zero-point or spin–orbit terms. In r²SCAN those are a mean of 0.36 eV (6%) off, and the differences between elements 0.51 eV (25%), of which 94% have the right sign. The three thresholds meet the marks that were set beforehand, but those differences miss theirs, of 20%, so a comparison between elemental solids is rough. Co's own cohesive energy is 4.65 eV, 6.0% over the measured one (Kittel, 2005).", "slab": "Co₆₀, over 63 Å². The slab was cut from the bulk crystal, with 5 atomic layers. The lowest 2 are held at the bulk's places. Its lattice is r²SCAN+rVV10's, from our DFT code. Its free atoms were relaxed in r²SCAN in VASP, to a largest force of 0.04 eV/Å. The relaxation was local, and in this one cell, so it can miss a reconstruction of the real face.", "threshold_in_r²SCAN": {"eV": 8.29, "between_eV": [8.07, 8.514], "found": "as the middle of those two kicks, to within 2.7%", "the_Co_leaves_just_above_it_as": "Co", "ratio_to_the_frozen_removal_energy": 1.39, "note": "After a kick of 8.07 eV, Co turns back, with any bonds to the slab stretched far or broken. It then still has 1.1 eV of sideways motion, and wasn't followed further, so it might bounce off, and a kick under this threshold remove it in the end."}, "the_kicked_atoms": {"about": "In r²SCAN, before the kick. Bonds are judged by distance, up to 1.25 times the covalent radii's sum, but none is counted between a compound's cations, and only one for an H on a non-metal. Bader's charges scatter by about 0.1 e between like atoms.", "kicked_mass_Da": 58.9, "depth_of_the_Co_under_the_highest_atom_Å": 0.0, "bonds_to_the_rest_Å": {"Co–Co": [2.41, 2.41, 2.41, 2.46, 2.46, 2.46, 2.46, 2.46, 2.46]}, "in_the_way": "Going straight, a kicked Co would pass 1.83 Å from Co 58. They're 2.46 Å apart at rest, and their covalent radii sum to 2.52. So it probably has to squeeze past, and the threshold may not be a measure of its bonds alone.", "Bader_charges_e": {"the_kicked_Co": -0.02, "mean_of_the_atoms_that_hold_it": {"Co": -0.01}}, "the_slab's_moment_μB": 106.41}, "frozen_removal_energy": {"about": "The energy to take the kicked atoms far away with every atom frozen, theirs and the slab's, as single points on the r²SCAN structure. The slab and the free atoms are each neutral, and each the lowest that a few starting spins led to. The other methods start from r²SCAN's electronic states, and only rVV10 has long-range dispersion. Nothing relaxes, so it's more than a desorption energy.", "eV": {"r²SCAN": 5.96, "r²SCAN+rVV10": 6.25, "PBEsol": 7.31, "RPBE": 5.46}, "the_methods": "agree that it costs energy", "spread_eV": 1.85, "spread_%_of_r²SCAN's": 31.0, "moments_in_r²SCAN_μB": {"free Co": 3, "the slab that is left": 105.21}, "note": "The slab that is left has 96.5 μB in PBEsol and 97.1 μB in RPBE."}, "trials_in_r²SCAN": [{"kick_eV": 8.07, "outcome": "the Co turned back, while still moving fast sideways", "after_fs": 325, "steps_calculated": 96, "highest_rise_Å": 4.32, "drift_of_the_total_energy_%_of_the_kick": -0.5}, {"kick_eV": 8.514, "outcome": "Co leaves", "after_fs": 234, "steps_calculated": 82, "highest_rise_Å": 4.87, "kinetic_energy_along_the_normal_eV": 0.19, "binding_that_remains_eV": 0.19, "spare_eV": 0.03, "drift_of_the_total_energy_%_of_the_kick": -0.3}, {"kick_eV": 10.42, "outcome": "Co leaves", "after_fs": 151, "steps_calculated": 72, "highest_rise_Å": 4.85, "kinetic_energy_along_the_normal_eV": 1.6, "binding_that_remains_eV": 0.2, "spare_eV": 1.42, "drift_of_the_total_energy_%_of_the_kick": -0.2}, {"kick_eV": 13.45, "outcome": "Co leaves", "after_fs": 118, "steps_calculated": 71, "highest_rise_Å": 4.81, "kinetic_energy_along_the_normal_eV": 3.49, "binding_that_remains_eV": 0.2, "spare_eV": 3.34, "drift_of_the_total_energy_%_of_the_kick": -0.3}], "the_slowest_flight_that_left": {"about": "In r²SCAN, after the kick of 8.514 eV. The rise, the kinetic energy and the pull are along the normal, for the centre of mass of the kicked atoms with any ligands that hung on them, less any that have broken away. Their moment is that within the PAW spheres, which hold only part of it.", "columns": ["fs", "rise_Å", "kinetic_energy_eV", "the_cell's_potential_energy_eV", "pull_back_eV_per_Å", "moment_μB"], "rows": [[15.34, 0.51, 3.32, 1.38, -0.18, 2.01], [31.28, 1.06, 4.08, 2.32, -1.47, 2.13], [43.98, 1.53, 4.21, 2.59, 0.87, 2.22], [57.28, 2.01, 3.5, 3.5, 1.87, 2.25], [74.25, 2.54, 2.48, 4.38, 1.92, 2.31], [93.28, 3.03, 1.64, 5.08, 1.56, 2.4], [117.78, 3.53, 0.98, 5.6, 1.08, 2.51], [148.63, 4.01, 0.55, 6.01, 0.73, 2.53], [194.07, 4.52, 0.29, 6.34, 0.36, 2.5]], "hardest_pull_eV_per_Å": 1.98, "at_a_rise_of_Å": 2.24, "as_Co_comes_clear": {"angle_from_the_normal_deg": 69, "kinetic_energy_of_its_sideways_motion_eV": 1.29, "kinetic_energy_of_the_slab_eV": 0.62, "largest_move_of_an_atom_of_the_slab_Å": 0.31}}, "least_energy_of_a_particle_that_could_give_the_kick": {"about": "By the kinematics of one elastic head-on collision, from the r²SCAN threshold. They hold only for one direct hit from behind the atom, as by an electron that has crossed a thin foil, and aren't thresholds for a plasma's ions.", "an_ion_eV": {"He": 34.8, "Ne": 10.9, "Ar": 8.61, "Kr": 8.55, "Xe": 9.69}, "an_electron_keV": 188.0}, "tests_of_the_method": {"The frozen removal energy in r²SCAN on a Γ-centred 5×5 mesh": {"eV": 6.0, "difference_eV": 0.04, "difference_%": 0.7}}, "structure": {"about": "In Å, with atoms counted from 0.", "cell": [[8.533, 0.0, 0.0], [-4.267, 7.39, 0.0], [0.0, 0.0, 22.0]], "symbols": ["Co", "Co", "Co", "Co", "Co", "Co", "Co", "Co", "Co", "Co", "Co", "Co", "Co", "Co", "Co", "Co", "Co", "Co", "Co", "Co", "Co", "Co", "Co", "Co", "Co", "Co", "Co", "Co", "Co", "Co", "Co", "Co", "Co", "Co", "Co", "Co", "Co", "Co", "Co", "Co", "Co", "Co", "Co", "Co", "Co", "Co", "Co", "Co", "Co", "Co", "Co", "Co", "Co", "Co", "Co", "Co", "Co", "Co", "Co", "Co"], "positions": [[-1.422, 4.927, 2.0], [2.844, 0.0, 2.0], [0.711, 1.232, 2.0], [0.711, 3.695, 2.0], [0.711, 6.158, 2.0], [2.844, 2.463, 2.0], [2.844, 4.927, 2.0], [7.111, 0.0, 2.0], [4.978, 1.232, 2.0], [4.978, 3.695, 2.0], [-3.556, 6.158, 2.0], [-1.422, 2.463, 2.0], [-0.711, 3.695, 4.002], [-0.711, 6.158, 4.002], [1.422, 0.0, 4.002], [1.422, 2.463, 4.002], [1.422, 4.927, 4.002], [3.556, 1.232, 4.002], [3.556, 3.695, 4.002], [3.556, 6.158, 4.002], [5.689, 0.0, 4.002], [5.689, 2.463, 4.002], [-2.844, 4.927, 4.002], [-0.711, 1.232, 4.002], [-1.416, 4.938, 6.018], [2.851, 0.011, 6.018], [0.717, 1.243, 6.018], [0.717, 3.706, 6.018], [0.717, 6.17, 6.018], [2.851, 2.474, 6.018], [2.851, 4.938, 6.018], [7.117, 0.011, 6.018], [4.984, 1.243, 6.018], [4.984, 3.706, 6.018], [-3.549, 6.17, 6.018], [-1.416, 2.475, 6.018], [-0.713, 3.693, 8.064], [-0.713, 6.156, 8.063], [1.42, -0.003, 8.064], [1.42, 2.46, 8.063], [1.42, 4.924, 8.065], [3.554, 1.229, 8.064], [3.554, 3.692, 8.063], [3.554, 6.155, 8.064], [5.687, -0.003, 8.065], [5.687, 2.46, 8.063], [-2.846, 4.924, 8.063], [-0.713, 1.229, 8.064], [-1.424, 4.924, 10.004], [2.843, -0.002, 10.005], [0.71, 1.23, 10.005], [0.709, 3.692, 10.005], [0.709, 6.156, 10.005], [2.843, 2.461, 10.005], [2.843, 4.924, 10.004], [7.11, -0.002, 10.004], [4.976, 1.23, 10.005], [4.976, 3.693, 10.005], [-3.557, 6.156, 10.004], [-1.424, 2.461, 10.005]], "held_atoms": [0, 1, 2, 3, 4, 5, 6, 7, 8, 9, 10, 11, 12, 13, 14, 15, 16, 17, 18, 19, 20, 21, 22, 23], "kicked_atoms": [48], "direction_of_the_kick": [-0.392, 0.658, 0.643], "moves_of_over_0.2_Å_by_the_end_of_the_trial_at_8.514_eV": {"Co 38": [-0.05, 0.11, 0.22], "Co 48": [-2.6, 4.51, 4.87], "Co 49": [-0.08, 0.14, 0.2], "Co 50": [-0.13, 0.22, 0.17], "Co 51": [-0.1, 0.27, 0.02], "Co 53": [-0.2, 0.15, 0.15], "Co 55": [-0.05, 0.25, 0.15], "Co 57": [-0.15, 0.11, 0.07], "Co 58": [-0.13, 0.13, 0.23], "Co 59": [-0.19, 0.22, 0.02]}}, "run_times": ["r²SCAN relaxation in VASP, 2 runs (60 atoms): 2,909 to 3,679 s each on 32 vCPUs (AMD EPYC).", "single point in VASP (r²SCAN), 7 runs (59 to 60 atoms): 747 to 5,220 s each on 32 vCPUs (AMD EPYC, Intel Xeon).", "single points of a free atom or molecule in VASP, in several spin states (r²SCAN) (1 atoms): 678 s on 16 vCPUs (AMD EPYC).", "a leg of a r²SCAN trajectory in VASP, 19 runs (60 atoms): 2,612 to 10,066 s each on 32 vCPUs (AMD EPYC, Intel Xeon).", "single points in VASP (r²SCAN, r²SCAN+rVV10, PBEsol, RPBE), 2 runs (59 to 60 atoms): 1,009 to 1,857 s each on 32 vCPUs (AMD EPYC).", "single points of a free atom or molecule in VASP, in several spin states (r²SCAN, r²SCAN+rVV10, PBEsol, RPBE) (1 atoms): 903 s on 16 vCPUs (AMD EPYC).", "r²SCAN single point in VASP, with Bader's charges by critic2 (60 atoms): 752 s on 32 vCPUs (AMD EPYC)."]}